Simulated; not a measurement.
{"title": "The residual resistivity of HfN (rock salt) with vacancies on sites of N, 12.0 for each 100 of all its sites, which is 24% of its N sites", "composition, at.%": {"Hf": 56.8, "N": 43.2}, "the perfect crystal": "HfN (rock salt), Fm-3m (225)", "series": ["The residual resistivity of HfN (rock salt) with vacancies on sites of N", "The residual resistivity of HfN (rock salt) with defects, about 12 for each 100 of all the crystal's sites", "The residual resistivity of nitrides with vacancies on sites of N, about 12 for each 100 of all the crystal's sites"], "method": "The Kubo–Greenwood formula, summed by our own script on the levels and velocities of plane-wave PAW DFT in VASP 6.6.1, in r²SCAN, PBEsol and LDA, all on structures that PBEsol relaxed at 520 eV on 2×2×2 k-points. Each method has one self-consistent run on each cell, on 8 other inequivalent k-points, at 400 eV, with a Gaussian smearing of 0.1 eV and the PBE PAW datasets N and Hf_pv. The runs have no spin, and no moments were tried. A periodic cell conducts perfectly by itself, so each one's conductivity, as a mean over directions, was summed with an added scattering rate η of 0.1 to 0.5 eV (a Lorentzian's half width), and fitted to 1/(ρ + aη) + cη. The result is the cells' mean ρ, and the extrapolation is our own. The atoms are at rest, so it leaves out phonons, as well as grain boundaries, surfaces, spin–orbit coupling and localisation beyond the cell.", "structures found by": "Three supercells of different shapes each had 104 Hf and 104 N sites. In each, 25 random N atoms were taken out. Each cell was shaken and relaxed on the learned potential PET-MAD, and PBEsol then relaxed its atoms and its cell. The disorder is frozen in, and wasn't annealed. We didn't calculate whether the crystal would hold so much, or would hold it in this form, so a real film may instead have other defects, clusters or a second phase.", "our tests": "We compared about 680 of our results with about 3 defects for each 100 sites, in PBEsol, with the dilute limit by another method and program, which they needn't match exactly. In hosts with ample carriers, about 530 defects with no spin gave a median of 0.99 times that limit, with four fifths between 0.78 and 1.22 times, and all between 0.3 and 2.5. Another 70 weak scatterers, whose limit is under 5 µΩ·cm, gave 0.8 to 2.3 times, and 34 that were run with spin 0.2 to 1.9. In semimetals and other hosts with few carriers, 46 gave 0.1 to 3.3 times. That leaves out the cases that we call unresolved and ten whose guests lay in another place, and no larger amount was compared. The functionals share these errors, so their spread is no bound on them.", "lab check": "This method narrowly passed its lab check on crystals. r²SCAN (or PBEsol, for three with moments) was off by a factor of 1.32 on average, where our limit for passing is 1.35, against the measured residual resistivities of 21 crystals with 2 to 26% of vacancies or solutes. It gave 0.6 to 1.3 times the measured value, but 3.5 times for one nitride whose perfect crystal is unstable. It put in the right order all ten pairs that differ only in amount, and whose measured values differ by over 20%. None had interstitials or exchanged atoms, and none was of NiAl, TiN, Ru, Mo, Rh or Ir.", "results": {"r²SCAN": {"the residual resistivity, in µΩ·cm": 139, "the same from each cell alone, µΩ·cm": [129, 143, 144], "the same from η of 0.2 to 0.6 eV, µΩ·cm": 141, "the same for the perfect crystal, which should give zero, µΩ·cm": 0.1, "states at the Fermi level, per eV and atom": 0.35, "the perfect crystal's states there": 0.28}, "PBEsol": {"the residual resistivity, in µΩ·cm": 133, "the same from each cell alone, µΩ·cm": [126, 137, 135], "the same from η of 0.2 to 0.6 eV, µΩ·cm": 135, "the same for the perfect crystal, which should give zero, µΩ·cm": 0.1, "states at the Fermi level, per eV and atom": 0.37, "the perfect crystal's states there": 0.29}, "LDA": {"the residual resistivity, in µΩ·cm": 132, "the same from each cell alone, µΩ·cm": [126, 136, 135], "the same from η of 0.2 to 0.6 eV, µΩ·cm": 134, "the same for the perfect crystal, which should give zero, µΩ·cm": 0.1, "states at the Fermi level, per eV and atom": 0.37, "the perfect crystal's states there": 0.29}}, "the methods' range, as % of their mean": 5, "the resistivity over the number of defects for each 100 of all the sites, µΩ·cm": {"r²SCAN": 12, "PBEsol": 11, "LDA": 11}, "each element's rough share of the states at the Fermi level within the atoms' spheres, in r²SCAN, %": {"Hf": 88, "N": 12}, "the relaxed cells, in PBEsol": {"density, g/cm³": 13.9, "the perfect crystal's density, g/cm³": 14.1, "swelling over the perfect crystal with as many sites, % by volume (unsure by 0.5 points or more)": -0.3, "the largest principal strain of any cell against the perfect crystal, at equal volumes, % (unsure by up to 2 points)": 0.2, "rms move of the atoms from their sites, Å": 0.04, "shortest and typical distance from an atom of the first element to the nearest of the second, Å": {"N–N": [3.12, 3.14], "N–Hf": [2.16, 2.2], "Hf–Hf": [3.06, 3.11]}}, "the first cell": {"vectors, Å": [[6.732, -8.966, 6.732], [-11.212, -6.727, -0.012], [4.479, -6.737, -11.227]], "atoms, Å": [["N", -2.25, -17.95, -4.54], ["N", -2.26, -8.97, -8.97], ["N", 6.71, -15.69, -2.24], ["N", 2.25, -11.23, -6.75], ["N", 4.48, -8.98, -6.74], ["N", -4.49, -13.45, -6.74], ["N", 2.25, -13.45, -4.52], ["N", 4.49, -11.23, -4.51], ["N", -4.48, -15.69, -4.51], ["N", 2.25, -15.7, -2.24], ["N", 4.47, -13.48, -2.25], ["N", -4.48, -8.97, -6.72], ["N", 4.48, -15.68, -0.02], ["N", 6.74, -13.47, -0.03], ["N", -2.26, -11.22, -6.75], ["N", 0.0, -8.97, -6.76], ["N", 2.23, -6.73, -6.74], ["N", -6.72, -11.22, -6.75], ["N", -2.26, -13.43, -4.51], ["N", -0.01, -11.23, -4.52], ["N", -4.49, -11.22, -4.51], ["N", 2.23, -11.21, -2.26], ["N", 4.49, -8.96, -2.24], ["N", -4.48, -13.45, -2.26], ["N", 0.02, -15.68, 0.01], ["N", 2.24, -13.46, -0.02], ["N", -4.48, -15.68, -0.01], ["N", -4.49, -6.72, -4.51], ["N", -2.23, -15.68, 2.24], ["N", 0.01, -6.7, -4.52], ["N", 2.24, -4.5, -4.51], ["N", -6.71, -8.97, -4.51], ["N", -2.28, -11.22, -2.25], ["N", 2.24, -6.73, -2.24], ["N", -2.25, -13.45, 0.01], ["N", -0.02, -11.22, -0.02], ["N", 2.25, -8.96, 0.0], ["N", 4.48, -6.75, 0.01], ["N", -4.47, -11.23, -0.02], ["N", 0.0, -13.47, 2.24], ["N", 4.49, -8.95, 2.25], ["N", -4.48, -13.46, 2.24], ["N", -6.74, -6.71, -2.27], ["N", 2.23, -13.46, 4.48], ["N", 4.5, -11.22, 4.5], ["N", -4.48, -15.68, 4.48], ["N", -4.48, -8.98, -2.25], ["N", -2.24, -6.71, -2.25], ["N", -8.95, -8.97, -2.24], ["N", -2.25, -8.98, -0.01], ["N", 0.0, -6.73, 0.01], ["N", 2.25, -4.49, 0.02], ["N", -6.74, -8.98, -0.03], ["N", -2.24, -11.22, 2.24], ["N", 0.0, -8.96, 2.24], ["N", 2.24, -6.73, 2.24], ["N", -6.74, -11.23, 2.22], ["N", -2.23, -13.44, 4.47], ["N", -0.01, -11.22, 4.49], ["N", 2.24, -8.95, 4.48], ["N", 4.5, -6.71, 4.48], ["N", 0.01, -17.98, -6.74], ["N", -6.75, -4.49, -0.03], ["N", 0.01, -20.18, -4.51], ["N", -2.24, -4.51, 0.0], ["N", 0.0, -2.25, 0.02], ["N", -2.22, -6.73, 2.25], ["N", 0.0, -4.5, 2.25], ["N", -4.5, -15.72, -8.99], ["N", 2.26, -15.7, -6.74], ["N", 4.48, -13.47, -6.74], ["N", 6.71, -11.23, -6.74], ["N", 2.25, -17.95, -4.52], ["N", 4.48, -15.69, -4.51], ["N", 6.71, -13.44, -4.5], ["N", 2.25, -8.99, -8.96], ["N", 4.49, -6.73, -8.95], ["N", -4.49, -11.22, -8.97], ["N", 0.0, -13.44, -6.72], ["Hf", 6.76, -13.48, -6.71], ["Hf", 2.24, -20.15, -4.49], ["Hf", 4.45, -17.97, -4.49], ["Hf", 6.71, -15.65, -4.5], ["Hf", 8.97, -13.4, -4.52], ["Hf", 0.01, -13.5, -8.96], ["Hf", 2.24, -11.22, -9.0], ["Hf", 4.48, -8.96, -9.0], ["Hf", -2.22, -17.95, -6.76], ["Hf", 0.0, -15.69, -6.77], ["Hf", 2.18, -13.47, -6.75], ["Hf", 4.47, -11.21, -6.72], ["Hf", -0.03, -17.97, -4.52], ["Hf", 2.25, -15.7, -4.48], ["Hf", 4.49, -13.44, -4.49], ["Hf", 6.76, -11.2, -4.53], ["Hf", 0.0, -20.23, -2.27], ["Hf", 2.27, -17.94, -2.27], ["Hf", 4.49, -15.7, -2.25], ["Hf", 6.72, -13.48, -2.25], ["Hf", -4.51, -13.48, -8.95], ["Hf", -2.26, -11.19, -9.02], ["Hf", 0.01, -8.93, -8.96], ["Hf", 2.22, -6.8, -8.96], ["Hf", -4.52, -15.68, -6.74], ["Hf", -2.22, -13.43, -6.71], ["Hf", -0.01, -11.22, -6.69], ["Hf", 2.24, -8.98, -6.78], ["Hf", 4.47, -6.73, -6.76], ["Hf", -2.25, -15.72, -4.45], ["Hf", -0.02, -13.45, -4.52], ["Hf", 2.22, -11.25, -4.48], ["Hf", 4.53, -9.02, -4.48], ["Hf", -2.21, -17.9, -2.29], ["Hf", -0.01, -15.73, -2.22], ["Hf", 2.26, -13.45, -2.25], ["Hf", 4.44, -11.2, -2.31], ["Hf", 0.02, -17.94, -0.01], ["Hf", 2.22, -15.67, -0.02], ["Hf", 4.49, -13.44, -0.05], ["Hf", 6.76, -11.21, -0.04], ["Hf", -4.5, -11.23, -6.76], ["Hf", -2.24, -8.99, -6.8], ["Hf", 0.0, -6.71, -6.73], ["Hf", 2.25, -4.5, -6.7], ["Hf", -4.43, -13.47, -4.49], ["Hf", -2.24, -11.25, -4.49], ["Hf", -0.01, -8.97, -4.54], ["Hf", 2.19, -6.68, -4.45], ["Hf", -4.53, -15.7, -2.25], ["Hf", -2.25, -13.43, -2.25], ["Hf", 0.0, -11.18, -2.27], ["Hf", 2.29, -8.97, -2.21], ["Hf", 4.48, -6.78, -2.23], ["Hf", -2.24, -15.7, 0.01], ["Hf", 0.0, -13.45, 0.02], ["Hf", 2.19, -11.23, -0.06], ["Hf", 4.5, -8.98, 0.0], ["Hf", -2.22, -17.95, 2.3], ["Hf", -0.01, -15.71, 2.21], ["Hf", 2.23, -13.44, 2.21], ["Hf", 4.53, -11.22, 2.27], ["Hf", -6.74, -11.16, -4.55], ["Hf", -4.53, -8.98, -4.49], ["Hf", -2.22, -6.73, -4.47], ["Hf", 0.03, -4.47, -4.57], ["Hf", -4.45, -11.21, -2.26], ["Hf", -2.29, -8.95, -2.21], ["Hf", -0.01, -6.74, -2.27], ["Hf", 2.23, -4.48, -2.25], ["Hf", -4.48, -13.48, -0.04], ["Hf", -2.24, -11.2, -0.03], ["Hf", 0.01, -8.98, 0.05], ["Hf", 2.23, -6.73, -0.06], ["Hf", -4.47, -15.71, 2.2], ["Hf", -2.24, -13.45, 2.23], ["Hf", -0.04, -11.2, 2.23], ["Hf", 2.26, -8.97, 2.23], ["Hf", 4.49, -6.74, 2.24], ["Hf", -2.26, -15.72, 4.43], ["Hf", 0.04, -13.46, 4.52], ["Hf", 2.27, -11.21, 4.49], ["Hf", 4.48, -9.03, 4.44], ["Hf", -6.72, -8.9, -2.22], ["Hf", -4.46, -6.73, -2.31], ["Hf", -2.31, -4.47, -2.2], ["Hf", -0.01, -2.2, -2.19], ["Hf", -6.71, -11.18, 0.04], ["Hf", -4.5, -8.98, -0.05], ["Hf", -2.19, -6.73, -0.02], ["Hf", 0.0, -4.49, 0.02], ["Hf", -4.5, -11.21, 2.23], ["Hf", -2.21, -8.97, 2.22], ["Hf", -0.01, -6.75, 2.24], ["Hf", 2.27, -4.45, 2.25], ["Hf", -4.49, -13.47, 4.52], ["Hf", -2.27, -11.19, 4.49], ["Hf", 0.03, -8.99, 4.48], ["Hf", -8.96, -9.0, -0.02], ["Hf", -6.68, -6.73, 0.0], ["Hf", -4.5, -4.52, -0.01], ["Hf", -2.22, -2.31, -0.01], ["Hf", 11.18, -15.7, -4.48], ["Hf", -6.73, -8.97, 2.18]]}, "run_times": ["relaxations with the learned potential PET-MAD, and not DFT, 4 runs (183 to 208 atoms): 17 to 28 s each on 4 vCPUs (AMD EPYC, Intel Xeon).", "PBEsol relaxation, in VASP, 4 runs (183 to 208 atoms): 1,002 to 3,038 s each on 32 vCPUs (AMD EPYC, Intel Xeon).", "r²SCAN single point with optical matrix elements, in VASP, 6 runs (183 to 208 atoms): 1,180 to 2,761 s each on 32 vCPUs (AMD EPYC, Intel Xeon).", "PBEsol single point with optical matrix elements, in VASP, 6 runs (183 to 208 atoms): 1,131 to 1,921 s each on 32 vCPUs (AMD EPYC, Intel Xeon).", "LDA single point with optical matrix elements, in VASP, 6 runs (183 to 208 atoms): 990 to 2,125 s each on 32 vCPUs (AMD EPYC, Intel Xeon)."]}